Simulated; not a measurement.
{"formula": "TiSiO4", "space_group": "F-43m", "property": "point defect", "of": {"defect": "P on Si's site"}, "method": {"name": "r²SCAN supercell at one k-point, searched from several starting structures in PBEsol, corrected for its size, and set against HSE06's band edges", "program": "VASP 6.6.1, with our DFT code for the band edges and the permittivity, and pydefect 0.10.1 for the correction"}, "notes": ["Each charge's spin was chosen at a k-point that splits degenerate levels, and in PBEsol unless another came close there, so a higher one may be the true one. Only the nearest neighbours are listed, so longer bonds may be left out.", "The remaining notes are on the crystal's structure and ground state.", "In a wide-gap oxide of Ti, V, Nb, Ta, Mo or W, the gap in r²SCAN is typically 0 to 15% below the measured edge of absorption, by our tests."], "caution": "Some of these results are doubtful; see the notes after them.", "structure": {"cell": {"a": 7.89}, "sites": [["Ti", "4a", 0, 0, 0], ["Si", "4c", 0.25, 0.25, 0.25], ["O", "16e", 0.1316, 0.1316, 0.1316]], "relaxed_in": "r²SCAN", "starting_structure": "a calculated one from the Alexandria database"}, "values": {"stable_charges": null, "transition_levels": null, "formation_energy_with_fermi_level_at_valence_band_top_eV": null, "formation_energy_with_fermi_level_in_mid_gap_eV": null}, "ground_state": {"method": "r²SCAN", "program": "our DFT code", "energy_above_hull_meV_per_atom": 85, "magnetic_order": "none"}, "notes_on_the_results": {"notes": ["Charges from +1 to −3 were calculated, in a supercell of 48 atoms whose images lie 11.2 Å apart. There, at one mean-value k-point, away from Γ, VASP relaxed 20 defect structures with PBEsol, and then, with r²SCAN, the best at each charge that the defect held. A relaxation stops, often at its first step in the second functional, once it is predicted to gain under 4 meV more in the first or 8 meV in the second, and that gain is counted. One that runs out of steps may have up to 50 meV left. The size correction (after Kumagai and Oba) uses a static permittivity of 4.7.", "The band edges are HSE06's, by our DFT code, 5.9 eV apart. Aligned by the mean electrostatic potential, HSE06's valence-band top lies 0.76 eV below r²SCAN's, and its conduction-band bottom 0.55 eV above r²SCAN's, whose gap is 4.55 eV with the supercell's settings. Unless it is said below, a deep level stays put while those edges move, so its depth changes by that edge's shift.", "The defect's levels aren't settled, since at a charge of −2 the whole cell rearranged. Started from the same rearrangement, the perfect supercell gains nothing that matters in PBEsol, so the rearrangement is the defect's own, and reaches too far for this cell.", "The study goes on without counting those runs of the defect, so none of the numbers below is settled. That leaves no calculated state at a charge of −2, though one there may be stable. It may lie far lower, so any formation energy below may be far too high, and any charge beyond those that were calculated is a guess. As the Fermi level rises through the gap, the defect's charge goes from +1 to 0, then −1. (+1/0) lies 4.59 eV above the valence-band top and 1.26 eV below the conduction-band bottom. (0/−1) lies 5.40 eV above the valence-band top and 0.46 eV below the conduction-band bottom. A missing state could only deepen the donor level.", "At a charge of +1, it has 4 O at 1.53 Å, where Si had 4 O at 1.62 Å. At a charge of 0, with one unpaired electron and 87% of the atoms' spin on four Ti, it has 4 O at 1.52 Å, where Si had 4 O at 1.62 Å. At a charge of −1, with two unpaired electrons and 85% of the atoms' spin on four Ti, it has 4 O at 1.52 Å, where Si had 4 O at 1.62 Å.", "Formation energy, not settled: −0.74 eV with the Fermi level in mid-gap (−3.67 eV at the valence-band top and 0.46 eV at the conduction-band bottom), under the conditions of growth that favour the defect most, with chemical potentials, counted from the elements at 0 K, of 0.00 eV for P and −2.26 eV for Si, in equilibrium with elemental P, solid SiO₂ from the Materials Project, solid TiO₂ from the Materials Project and solid Ti₂O(PO₄)₂ (structure by analogy). Where the energy is below zero, the defect would form until it had moved the Fermi level. These energies put the crystal 85 meV per atom above its competing phases of other formulas, so it is taken as level with them, which narrows the chemical potentials' range or fixes them.", "At a charge of 0 the defect can capture a hole from the valence-band top, which frees 4.59 eV. Its luminescence isn't settled, since its levels aren't, so these numbers are only for information. The atoms then move, by 0.6 amu^½ Å in mass-weighted distance, and give 0.51 eV to phonons, so the emission peaks at 4.08 eV. Of that relaxation, 0.37 eV is the correction for the cell's size, mostly for the ions' polarisation beyond it. The motion and its forces are only those within the cell. By the forces that set off that motion, the phonons' mean energy is 125 meV, and so the Huang–Rhys factor is 4.0. That makes the band 0.59 eV wide at half its height in the cold, and 0.60 eV at 300 K. The two states' parabolas cross 8.2 eV up, which is the classical barrier to capture without light. Any error in HSE06's gap passes into these energies.", "At a charge of −3 at least one starting structure didn't settle, or rearranged the whole cell, and is left out.", "These further numbers aren't settled. A state at a charge of −2 isn't counted, since the whole cell rearranged. If it is counted, then by r²SCAN's own states, at +1, 0, −1, −2 and −3, the uncounted state at a charge of −2 misses being stable by 0.10 eV."], "on_the_method": {"known_error": "Twenty donors' levels were 0.15 eV from measured ones on average, but the seven deeper than 0.1 eV were 0.4 off and the worst 1.4; formation energies were 0.5 eV off for Schottky and Frenkel pairs, nearly all in halides, and a like calculation of neutral oxygen vacancies was 0.8 eV off."}}, "run_times": {"this_property": ["Our DFT code, r²SCAN single point (6 atoms, 4×4×4 k-mesh): 4 s on 4 vCPUs (AMD EPYC).", "Our DFT code, HSE06 single point (6 atoms, 4×4×4 k-mesh): 13 s on 16 vCPUs (AMD EPYC).", "Our DFT code, r²SCAN single point with band energies (6 atoms, 6×6×6 k-mesh, bands at 4 k-points): 5 s on 4 vCPUs (AMD EPYC).", "Our DFT code, r²SCAN DFPT Γ-point phonons, permittivity and Born charges with their ground state (6 atoms, 4×4×4 k-mesh, further k-points of its own for the field's response): 20 s on 4 vCPUs (AMD EPYC).", "pydefect, finite-size charge corrections, 26 runs: 2 s each on 4 vCPUs (AMD EPYC), summing to 52 s.", "Its runs, timed or not, include those on the perfect crystal, and any on an element, but not those behind its hull of competing phases."]}}